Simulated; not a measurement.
{"formula": "Rb2KScI6", "space_group": "Fm-3m", "property": "band gap", "method": {"name": "HSE06, without phonons or spin–orbit coupling, but for the values that name the coupling", "program": "dft", "known_error": "In our tests on 150 semiconductors to which it gave 1 to 4 eV, HSE06 missed the measured gap by 0.3 eV on average, and was up to about 1 eV too narrow in ionic ones."}, "notes": ["The change that spin–orbit coupling makes to the gap is from HSE06 made self-consistent with it.", "In our tests on 16 gaps under 4 eV, HSE06 with the coupling was 0.2 eV narrower than measured on average, and it can be 1 eV narrower in an ionic crystal."], "values": {"band_gap_eV": 3.52, "gap_type": "direct", "valence_top_at": "Γ", "conduction_bottom_at": "Γ", "least_direct_gap_eV": 3.52, "band_gap_with_spin_orbit_eV": 3.31, "least_direct_gap_with_spin_orbit_eV": 3.31}, "structure": {"cell": {"a": 12.219}, "sites": [["Rb", "8c", 0.25, 0.25, 0.25], ["K", "4a", 0, 0, 0], ["Sc", "4b", 0.5, 0.5, 0.5], ["I", "24e", 0.2659, 0, 0]], "relaxed_in": "r²SCAN+rVV10", "starting_structure": "a calculated one from the Materials Project"}, "ground_state": {"method": "r²SCAN+rVV10", "program": "dft", "energy_above_hull_meV_per_atom": 69, "band_gap_eV": 2.69, "band_gap_with_spin_orbit_eV": 2.51, "magnetic_order": "none"}, "notes_on_the_results": {"notes": ["The conduction bands are as low at X, to within 0.01 eV."]}, "run_times": {"this_property": ["HSE06 single point with band energies (10 atoms, 3×3×3 k-mesh, bands at 3 k-points): 26 s on 16 vCPUs (Intel Xeon).", "HSE06 single point (10 atoms, 2×2×2 k-mesh): 7 s on 16 vCPUs (Intel Xeon).", "HSE06+SOC single point (10 atoms, 2×2×2 k-mesh): 40 s on 16 vCPUs (Intel Xeon).", "Together these used 19 vCPU-minutes."]}}